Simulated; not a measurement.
{"formula": "MgAuAs", "space_group": "P6_3mc", "property": "relaxed structure and formation energy", "method": {"name": "r²SCAN", "program": "dft", "known_error": "On compounds other than oxides and halides in our tests, it missed measured formation enthalpies by 0.06 eV per atom and volumes by 1.6% on average. Its competing phases and elements may have used any of our builds. Put on one zero, their energies agreed within 0.13 meV per atom in nine of ten, but about one magnetic run in fifty ended in another state."}, "notes": ["A learned potential took the relaxation's first steps, and DFT finished it. No distortion of lower symmetry was looked for, except any that an order of spins or orbitals brings, so the crystal may be unstable against one.", "The values with spin–orbit coupling rest on a further run, with no atom moved. All the others leave it out.", "The hull is built from a list of measured and predicted phases of these elements, in the same method. Most of those were relaxed by a learned potential and then loosely by DFT, which in a few left the potential's cell as it was.", "In our tests the cohesive energies of 22 transition metals missed by 0.4 eV per atom on average, and a compound carries its elements' errors in proportion.", "The formation energy is relative to hcp Mg, fcc Au and black As (not its usual form)."], "caution": "Some of these results are doubtful; see the notes after them.", "values": {"formation_energy_eV_per_atom": -0.441, "energy_above_hull_meV_per_atom": 46, "cohesive_energy_eV_per_atom": 3.11, "band_gap_eV": 0.0, "states_at_fermi_level_per_eV_per_atom": 0.06, "unenhanced_sommerfeld_coefficient_mJ_per_K2_per_mol_of_atoms": 0.13, "density_g_per_cm3": 7.35, "volume_Å3_per_atom": 22.31, "magnetic_order": "none", "formation_energy_with_spin_orbit_eV_per_atom": -0.446, "band_gap_with_spin_orbit_eV": 0.0, "states_at_fermi_level_with_spin_orbit_per_eV_per_atom": 0.06, "dimensions_of_bonding": 3, "is_polar": true, "nearest_neighbours_Å": {"Au–As": 2.59, "Mg–As": 2.61}, "neighbours": {"Mg": "4 As (1 at 2.61 and 3 at 2.87 Å) and 3 Au at 2.77 Å [MgAs₄ tetrahedron, uneven bonds, angles 102 to 116°]", "Au": "3 As at 2.59 Å and 3 Mg at 2.77 Å", "As": "3 Au at 2.59 Å and 4 Mg (1 at 2.61 and 3 at 2.87 Å)"}, "shortest_distances_of_other_pairs_Å": {"Au–Au": 3.89}, "lowest_mixture_of_other_formulas": [{"formula": "MgAu3", "space_group": "Cmcm", "share_of_atoms": 0.444, "formation_energy_eV_per_atom": -0.408, "structure_is_from": "the Materials Project"}, {"formula": "Mg3As2", "space_group": "Ia-3", "share_of_atoms": 0.278, "formation_energy_eV_per_atom": -0.794, "structure_is_from": "the Materials Project"}, {"formula": "MgAs4", "space_group": "P4_12_12", "share_of_atoms": 0.278, "formation_energy_eV_per_atom": -0.305, "structure_is_from": "the Materials Project"}], "energy_above_that_mixture_meV_per_atom": 46}, "structure": {"cell": {"a": 4.456, "c": 7.784}, "sites": [["Mg", "2b", "1/3", "2/3", 0], ["Au", "2a", 0, 0, 0.1313], ["As", "2b", "1/3", "2/3", 0.6646]], "relaxed_in": "r²SCAN", "before_relaxation": {"source": "a calculated one from the Alexandria database", "space_group": "P6_3mc", "cell": {"a": 4.505, "c": 7.912}, "sites": [["Mg", "2b", "1/3", "2/3", 0], ["Au", "2a", 0, 0, 0.1304], ["As", "2b", "1/3", "2/3", 0.6665]]}}, "notes_on_the_results": {"notes": ["The states at the Fermi level are averaged over about 0.1 eV. Its bands overlap so little that this average may be what gives it most of them, so they and the Sommerfeld coefficient are only rough.", "Through its 4 As, Mg shares edges with 3 Au, and corners with 12 Mg (Mg–As–Mg 102 to 116°) and 6 Au. Through its 3 As, Au shares edges with 3 Mg, and corners with 6 Mg and 6 Au (Au–As–Au 119°).", "Another structure of this formula, one built by analogy in space group Pnma, lies 112 meV per atom above the crystal.", "No lower state came from starting with parallel spins.", "It has no gap, as the valence and conduction bands overlap, by at least 0.18 eV.", "With spin–orbit coupling it has no gap, as the valence and conduction bands overlap by at least 0.17 eV. Without it there is none, as they overlap by at least 0.18 eV. The two overlaps come from different k-points, so a change in them needn't all be the coupling's.", "Its bands, in r²SCAN, touch or overlap only slightly, and that functional can close a real gap."]}, "run_times": {"relaxation_and_ground_state": ["The learned potential PET-MAD, first guess at the structure, which DFT may not use (6 atoms): 10 s on 4 vCPUs (Intel Xeon).", "r²SCAN single point, 5 runs (6 atoms): from 7 s (320 k-points, spin-polarised, light settings) to 12 s (847 k-points) on 4 vCPUs, summing to 44 s.", "r²SCAN relaxation, 2 runs (6 atoms): 11 s (405 k-points, 4 steps) and 18 s (196 k-points, 7 steps) on 4 vCPUs.", "r²SCAN single point with band energies, 3 runs (6 atoms, 405 k-points): from 7 s (bands at 34 k-points) to 32 s (bands at 157 k-points) on 4 vCPUs, summing to 48 s.", "r²SCAN single point with band energies (6 atoms, 405 k-points, bands at 420 k-points): 11 s on 16 vCPUs (Intel Xeon).", "r²SCAN single point with density of states (6 atoms, 196 k-points, 1,568-point k-mesh for the density of states): 26 s on 4 vCPUs (Intel Xeon).", "r²SCAN+SOC single point with density of states (6 atoms, 196 k-points, 1,568-point k-mesh for the density of states): 19 s on 16 vCPUs (AMD EPYC).", "r²SCAN+SOC single point with band energies (6 atoms, 196 k-points, bands at 11 k-points): 14 s on 4 vCPUs (AMD EPYC).", "Together these used 19 vCPU-minutes."]}}